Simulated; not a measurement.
{"material": "amorphous SiO₂/largely crystalline HfO₂ with an oxide layer of 75% Ho and 25% Gd", "family": "dipole layers between amorphous silica and largely crystalline hafnia", "design": {"dopant": "Ho", "codopant": "Gd", "share": 25}, "added_cations_1e14_per_cm2": {"Gd": 1.81, "Ho": 5.44}, "method": "Learned potentials made this structure. NEP89 quenched the two films, and PET-MAD relaxed them, and then, with every mass set to 25 u, melted the middle of the stack at 5000 K, held it at 3200 K for 4.5 ps, cooled it to 1400 K in 9 ps and then to 100 K, and relaxed it. r²SCAN in VASP at 420 eV (PAW, Γ point, dipole correction) then relaxed it for up to 12 steps, towards 0.12 eV/Å. Atoms tagged 0 stayed where the potentials put them, and those tagged 2 moved as one body. A threshold shift is the vacuum step of a blank, which is the same stack with a layer of HfO₂, less this stack's. The learned potential is poor for open 4f shells, so it melted Y in place of Gd, and only the DFT relaxation tells the two apart. There Gd is trivalent, with its 4f electrons held in the core, so their levels are left out of the gap. The learned potential is poor for open 4f shells, so it melted Y in place of Ho, and only the DFT relaxation tells the two apart. There Ho is trivalent, with its 4f electrons held in the core, so their levels are left out of the gap. Our DFT code has no PAW file of Eu, Gd or Yb with 4f in the core, so VASP calculated these cells. The undoped ones are our DFT code's.", "check_against_measurements": "This method missed its check: for six elements, differences between mean shifts were 0.32 V off, where 0.25 was allowed and predicting no change gives 0.44. That supports a large change's direction, and not its size. The other quantities are unchecked. Measured with Gd alone, in other stacks: about −0.35 V from a cap of unknown dose, though +0.11 V without the gate's silicon overlayer (Caraveo-Frescas et al., Applied Physics Letters, 2012). No measured shift was compared for Ho.", "limits": "There is no silicon channel, gate metal or fixed charge, and the layer was put at the interface by hand. The potentials have no explicit long-range electrostatics. PET-MAD's energies favour large dipoles more than r²SCAN's do, so it probably exaggerates differences between layers. The slab's free faces can set its gap. The melt's height is fixed by an assumed volume for each oxide, which the added thickness mostly repeats.", "note": "This is one small glass. Its step scatters from glass to glass by 0.6 to 1.2 V, depending on the layer, so only the mean of many is a prediction. A state's shares are of its weight inside VASP's PAW spheres, and another division would give other shares.", "caution": "Some of these results are doubtful; see the notes after them.", "zero_of_the_shifts": "The blank only adds HfO₂ to HfO₂, which should shift nothing, yet its vacuum step lies 0.26 ± 0.05 V from that of the stack with no layer, for an unknown cause. So the zero of these shifts is unsure by about that much, and those from the blank were mostly more negative than the measured ones. This layer's mean shift is negative from the blank and positive from the stack with no layer, so the calculation doesn't show which way it moves a threshold.", "threshold_shift_of_all_cells_V": {"mean": -0.245, "standard_error": 0.076, "cells": 127, "mean_from_the_stack_with_no_layer": 0.015}, "r2SCAN": {"vacuum_step_hafnia_less_silica_eV": -1.809, "slab_gap_eV": 4.412, "highest_filled_state_shares": {"O": 0.95, "Si": 0.0, "Hf": 0.01, "Ho": 0.03, "Gd": 0.01}, "lowest_empty_state_shares": {"O": 0.19, "Si": 0.0, "Hf": 0.78, "Ho": 0.03, "Gd": 0.01}, "threshold_shift_V": 0.032, "largest_force_left_eV_per_angstrom": 0.108, "dopants": {"Gd": {"effective_coordination_number": 5.67, "oxygen_bond_angstrom": 2.327, "share_of_its_oxygens_on_Si": 0.64, "share_of_its_oxygens_on_Hf": 0.45}, "Ho": {"effective_coordination_number": 4.93, "oxygen_bond_angstrom": 2.239, "share_of_its_oxygens_on_Si": 0.38, "share_of_its_oxygens_on_Hf": 0.73}}, "Si_O_Si_bridges": 42, "oxygens_on_one_Si": 12, "O_O_bonds": 0}, "structure_from_the_learned_potentials": {"cell_angstrom": [10.5, 10.5, 30.0], "elements": "O O Si O Si Si Si O O O O Si O O O O O O O Si O Si O Si O Si Si O O Si O Si O O O O O Si O O Si O Si Si O O Si O O O O Si Si O O O Si O Si O O O O O O O O Si O Si Si O O O O O Hf O O Hf Hf Hf O O Hf O O O O O Hf O O Hf Hf Hf Hf O O O O O Hf O Hf O O O Hf O O O O O O O Hf Hf Hf Hf Hf O Hf Hf O O O O O O Hf O O Hf O O O Hf O O Hf O O O Ho O Gd Ho Ho O O O O O O O O Ho O Ho Gd Ho O O", "tags": "10101110010010010110101010010010010000111011101000000100111001110110001011212111111121122221121212111121122121122222111111212111111121111221111111111111111111111111", "positions_angstrom": [[3.673, 1.518, 10.218], [4.858, 1.587, 7.795], [4.836, 6.675, 9.697], [4.294, 5.002, 6.874], [0.334, 3.526, 11.735], [4.03, 1.124, 11.734], [2.14, 9.453, 12.662], [9.667, 4.363, 6.278], [8.791, 8.791, 8.421], [10.499, 1.926, 11.663], [9.619, 6.216, 7.941], [8.195, 3.984, 6.899], [5.562, 5.242, 12.961], [8.882, 0.385, 5.327], [7.023, 5.058, 6.543], [9.749, 4.248, 10.74], [2.601, 3.229, 6.062], [4.375, 2.178, 12.896], [8.068, 2.247, 10.635], [2.325, 1.642, 6.163], [1.467, 9.694, 14.091], [7.65, 1.052, 6.172], [4.076, 5.494, 10.53], [9.894, 7.629, 8.678], [5.103, 10.4, 11.584], [5.708, 5.776, 7.13], [1.197, 8.036, 6.402], [1.814, 6.531, 10.697], [0.794, 8.129, 7.999], [0.125, 5.529, 6.848], [5.353, 7.785, 10.797], [8.999, 10.402, 8.427], [2.305, 1.253, 7.766], [7.477, 3.623, 13.281], [0.942, 1.291, 5.42], [7.701, 0.554, 7.724], [5.988, 5.991, 8.718], [3.509, 1.893, 8.673], [8.048, 6.117, 12.55], [1.068, 0.84, 16.247], [7.009, 4.884, 12.337], [0.524, 9.231, 5.549], [8.354, 6.657, 14.017], [5.052, 8.839, 12.001], [0.23, 3.902, 13.325], [8.339, 3.732, 8.496], [2.685, 5.348, 11.37], [3.242, 3.494, 8.682], [4.696, 9.592, 7.239], [5.389, 7.23, 6.469], [7.774, 2.646, 6.12], [4.857, 0.524, 6.537], [4.173, 8.086, 7.146], [8.88, 8.184, 14.16], [3.883, 7.493, 8.64], [3.593, 0.827, 5.554], [8.323, 3.741, 10.103], [2.633, 0.488, 12.351], [0.614, 7.398, 11.352], [1.544, 5.079, 7.508], [6.196, 0.616, 5.639], [8.455, 0.288, 12.347], [3.525, 8.519, 12.625], [9.928, 7.431, 10.272], [0.556, 6.672, 5.781], [9.445, 0.257, 9.909], [2.85, 5.587, 12.996], [10.387, 0.167, 5.907], [2.803, 8.039, 6.286], [2.924, 4.26, 7.277], [9.114, 1.143, 11.203], [10.269, 0.291, 7.517], [5.047, 2.763, 21.392], [8.536, 0.969, 21.781], [6.107, 4.479, 22.85], [3.282, 0.976, 19.979], [1.832, 6.225, 23.826], [5.069, 6.185, 21.187], [2.49, 2.789, 18.146], [1.202, 5.737, 14.284], [3.179, 4.372, 16.965], [9.249, 1.349, 19.813], [7.003, 3.088, 15.941], [8.574, 8.0, 21.865], [9.517, 0.977, 23.604], [7.33, 9.425, 20.235], [0.03, 8.889, 16.6], [6.105, 0.978, 22.857], [8.303, 2.726, 23.951], [3.162, 7.977, 23.788], [6.995, 6.231, 22.231], [7.98, 7.65, 18.284], [5.172, 4.134, 18.147], [1.832, 9.722, 23.83], [4.094, 7.976, 21.958], [6.996, 2.728, 22.232], [1.844, 2.609, 19.989], [8.301, 6.221, 23.947], [7.578, 6.26, 20.308], [2.604, 4.511, 20.34], [0.591, 8.334, 20.06], [0.692, 0.822, 20.123], [9.519, 4.477, 23.591], [3.176, 7.958, 20.099], [6.788, 2.934, 17.902], [3.158, 0.975, 23.777], [0.08, 2.719, 22.888], [7.816, 4.732, 18.154], [6.995, 9.729, 22.235], [8.512, 4.452, 21.854], [2.597, 6.322, 21.978], [8.301, 9.723, 23.957], [0.08, 6.224, 22.891], [0.079, 9.723, 22.899], [6.105, 7.979, 22.858], [0.792, 4.472, 24.664], [4.02, 4.48, 21.914], [4.126, 0.982, 21.961], [9.685, 0.344, 16.721], [8.896, 4.637, 19.823], [6.832, 9.581, 18.22], [4.486, 5.192, 15.622], [9.517, 7.977, 23.6], [9.093, 8.093, 19.897], [3.16, 4.479, 23.776], [10.35, 3.186, 19.819], [3.85, 2.549, 15.858], [2.606, 9.742, 21.963], [2.477, 9.651, 17.977], [8.82, 1.878, 17.845], [1.966, 9.097, 16.03], [5.035, 9.734, 21.45], [0.792, 0.977, 24.673], [2.039, 9.712, 19.914], [7.091, 6.604, 15.065], [3.521, 10.36, 15.615], [7.603, 2.767, 20.083], [1.831, 2.724, 23.824], [0.791, 7.971, 24.671], [9.021, 1.149, 15.017], [1.844, 6.397, 19.855], [2.564, 5.946, 18.096], [9.202, 10.038, 18.788], [2.596, 2.624, 21.968], [2.398, 1.437, 14.591], [1.139, 8.937, 11.533], [5.384, 3.486, 14.48], [8.891, 7.548, 16.4], [7.702, 9.951, 14.068], [5.476, 8.248, 18.004], [10.249, 6.096, 19.58], [2.31, 7.249, 15.204], [5.951, 0.956, 18.045], [7.846, 9.626, 16.401], [5.972, 8.587, 13.296], [0.3, 6.771, 12.78], [1.846, 3.936, 11.247], [6.029, 6.234, 18.665], [7.097, 4.59, 10.753], [8.951, 3.314, 14.804], [4.668, 6.793, 14.251], [3.744, 0.99, 17.559], [1.636, 4.353, 15.667], [9.529, 5.786, 14.919]]}, "structure_after_r2SCAN": {"cell_angstrom": [10.5, 10.5, 30.0], "elements": "O O Si O Si Si Si O O O O Si O O O O O O O Si O Si O Si O Si Si O O Si O Si O O O O O Si O O Si O Si Si O O Si O O O O Si Si O O O Si O Si O O O O O O O O Si O Si Si O O O O O Hf O O Hf Hf Hf O O Hf O O O O O Hf O O Hf Hf Hf Hf O O O O O Hf O Hf O O O Hf O O O O O O O Hf Hf Hf Hf Hf O Hf Hf O O O O O O Hf O O Hf O O O Hf O O Hf O O O Ho O Gd Ho Ho O O O O O O O O Ho O Ho Gd Ho O O", "tags": "10101110010010010110101010010010010000111011101000000100111001110110001011212111111121122221121212111121122121122222111111212111111121111221111111111111111111111111", "positions_angstrom": [[3.689, 1.498, 10.21], [4.858, 1.587, 7.795], [4.84, 6.662, 9.69], [4.294, 5.002, 6.874], [0.363, 3.465, 11.728], [4.063, 1.072, 11.708], [2.197, 9.375, 12.628], [9.667, 4.363, 6.278], [8.791, 8.791, 8.421], [10.5, 1.872, 11.672], [9.619, 6.216, 7.941], [8.195, 3.984, 6.899], [5.621, 5.187, 12.969], [8.882, 0.385, 5.327], [7.023, 5.058, 6.543], [9.776, 4.191, 10.736], [2.601, 3.229, 6.062], [4.407, 2.101, 12.895], [8.078, 2.209, 10.623], [2.325, 1.642, 6.163], [1.55, 9.608, 14.072], [7.65, 1.052, 6.172], [4.096, 5.472, 10.523], [9.894, 7.629, 8.678], [5.136, 10.352, 11.546], [5.708, 5.776, 7.13], [1.197, 8.036, 6.402], [1.799, 6.425, 10.664], [0.794, 8.129, 7.999], [0.125, 5.529, 6.848], [5.406, 7.746, 10.786], [8.999, 10.402, 8.427], [2.305, 1.253, 7.766], [7.564, 3.577, 13.269], [0.942, 1.291, 5.42], [7.701, 0.554, 7.724], [5.988, 5.991, 8.718], [3.509, 1.893, 8.673], [8.108, 6.063, 12.532], [1.17, 0.725, 16.193], [7.064, 4.834, 12.332], [0.524, 9.231, 5.549], [8.439, 6.59, 13.994], [5.116, 8.8, 11.985], [0.28, 3.85, 13.317], [8.339, 3.732, 8.496], [2.705, 5.271, 11.345], [3.242, 3.494, 8.682], [4.696, 9.592, 7.239], [5.389, 7.23, 6.469], [7.774, 2.646, 6.12], [4.857, 0.524, 6.537], [4.173, 8.086, 7.146], [8.957, 8.124, 14.117], [3.883, 7.493, 8.64], [3.593, 0.827, 5.554], [8.342, 3.705, 10.097], [2.675, 0.414, 12.321], [0.633, 7.324, 11.334], [1.544, 5.079, 7.508], [6.196, 0.616, 5.639], [8.438, 0.255, 12.348], [3.59, 8.462, 12.604], [9.934, 7.407, 10.273], [0.556, 6.672, 5.781], [9.46, 0.224, 9.912], [2.878, 5.496, 12.974], [10.387, 0.167, 5.907], [2.803, 8.039, 6.286], [2.924, 4.26, 7.277], [9.114, 1.103, 11.204], [10.269, 0.291, 7.517], [5.127, 2.591, 21.342], [8.622, 0.782, 21.71], [6.182, 4.304, 22.775], [3.378, 0.818, 19.926], [1.907, 6.051, 23.752], [5.131, 6.022, 21.191], [2.598, 2.651, 18.118], [1.27, 5.657, 14.26], [3.227, 4.235, 16.928], [9.361, 1.188, 19.769], [7.102, 2.924, 15.907], [8.656, 7.8, 21.794], [9.592, 0.802, 23.53], [7.392, 9.214, 20.179], [0.143, 8.807, 16.564], [6.18, 0.804, 22.782], [8.378, 2.552, 23.876], [3.236, 7.802, 23.713], [7.07, 6.057, 22.157], [8.123, 7.48, 18.221], [5.322, 3.974, 18.1], [1.907, 9.548, 23.755], [4.178, 7.803, 21.902], [7.07, 2.553, 22.157], [1.937, 2.45, 19.942], [8.376, 6.046, 23.872], [7.62, 6.05, 20.225], [2.696, 4.344, 20.299], [0.682, 8.198, 19.951], [0.793, 0.655, 20.024], [9.594, 4.303, 23.517], [3.256, 7.792, 20.046], [6.909, 2.76, 17.865], [3.232, 0.8, 23.703], [0.155, 2.544, 22.814], [7.973, 4.535, 18.083], [7.07, 9.554, 22.16], [8.586, 4.285, 21.797], [2.663, 6.16, 21.92], [8.375, 9.548, 23.883], [0.154, 6.05, 22.816], [0.154, 9.548, 22.825], [6.179, 7.804, 22.784], [0.867, 4.297, 24.59], [4.104, 4.312, 21.856], [4.204, 0.812, 21.904], [9.788, 0.244, 16.67], [8.995, 4.469, 19.783], [6.95, 9.425, 18.167], [4.558, 5.104, 15.656], [9.592, 7.802, 23.526], [9.193, 7.929, 19.846], [3.234, 4.304, 23.702], [10.446, 3.025, 19.797], [3.902, 2.438, 15.84], [2.682, 9.579, 21.9], [2.6, 9.546, 17.919], [8.932, 1.732, 17.815], [2.064, 9.017, 15.991], [5.111, 9.562, 21.403], [0.866, 0.802, 24.599], [2.154, 9.551, 19.85], [7.176, 6.548, 15.051], [3.63, 10.262, 15.57], [7.698, 2.599, 20.034], [1.906, 2.549, 23.75], [0.866, 7.797, 24.597], [9.118, 1.06, 14.993], [1.918, 6.244, 19.836], [2.569, 5.774, 18.074], [9.254, 9.885, 18.76], [2.675, 2.446, 21.91], [2.505, 1.318, 14.564], [1.196, 8.852, 11.505], [5.455, 3.4, 14.475], [9.031, 7.484, 16.347], [7.775, 9.859, 14.056], [5.633, 8.072, 17.883], [10.322, 5.944, 19.615], [2.384, 7.172, 15.175], [6.052, 0.792, 17.996], [7.979, 9.51, 16.366], [6.048, 8.567, 13.28], [0.356, 6.704, 12.78], [1.878, 3.849, 11.226], [6.229, 6.049, 18.483], [7.115, 4.549, 10.748], [9.015, 3.209, 14.773], [4.744, 6.75, 14.28], [3.851, 0.876, 17.52], [1.705, 4.271, 15.641], [9.607, 5.721, 14.904]]}, "notes_on_the_results": {"known_limit": "Where our DFT code holds a lanthanide's 4f shell in the core, it uses pslibrary's PAW files with an added f projector. That projector was set by agreement with VASP, so a repeat in VASP isn't wholly independent. "}, "run_times": ["melt and quench of 2 cells with the learned potential PET-MAD, 64 runs (164 atoms): 2,476 to 5,236 s each on 4 vCPUs (AMD EPYC, Intel Xeon).", "r²SCAN relaxation in VASP, 128 runs (164 atoms): 1,748 to 6,874 s each on 16 vCPUs (AMD EPYC, Intel Xeon).", "HSE06 single point in VASP, 4 runs (164 atoms): 1,313 to 2,103 s each on 16 vCPUs (AMD EPYC, Intel Xeon)."]}